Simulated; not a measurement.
{"formula": "C12H12Cl2CuN8O8", "space_group": "C2/m", "property": "orbital make-up of the electronic states", "method": {"name": "r²SCAN+rVV10, with Löwdin's projections of the states", "program": "our DFT code", "known_error": "In our tests on 61 crystals, our DFT code and VASP agreed within 0.05 eV on a centre and 1 point on a share nine times in ten, but another choice of orbitals often changes a share by 10 to 60% of itself, and typically moves a centre by 0.1 eV, or by 0.3 for an early metal's d and 0.7 for a metal's p."}, "notes": ["Our DFT code projects the states on free atoms' orbitals, made orthogonal by Löwdin's method, and our own script averages over energy, so counts and shares are approximate.", "A shell's centre is the mean energy of the middle 80% of its filled states, over all its element's atoms, and its marks are the means around their 10% and 90% points. Its count includes its share of the bonds, so a formally empty shell has one too.", "Energies are from the valence-band top, and states are counted down to −12 eV. A shell may have gaps between its marks, so its centre is a mean and needn't be a level. Weight in a distant band can pull a mark far out, and the centre too.", "The shares of the highest filled and the lowest empty state are means over any states that are degenerate with them. Those within 0.3 eV can differ, since a flatter band nearby can outweigh that state.", "The rest of the states lies in shells that aren't named, such as most elements' outer s, or in no orbital, as between the atoms. Most metals' empty p shells aren't projected on, so their neighbours' counts and shares take in part of that weight.", "The remaining notes are on the crystal's structure and ground state.", "Without a U, the gap in r²SCAN+rVV10 of a compound with moments on an open d shell can be several times too narrow.", "r²SCAN+rVV10 can choose the wrong magnetic order, or give one to a crystal that really has none."], "caution": "Some of these results are doubtful; see the notes after them.", "values": {"filled_shells": {"Cu 3d": {"electrons_per_atom": 9.3, "centre_eV": -2.78, "lower_mark_eV": -5.1, "upper_mark_eV": -1.6}, "C 2p": {"electrons_per_atom": 2.5, "centre_eV": -5.72, "lower_mark_eV": -10.3, "upper_mark_eV": -1.0}, "O 2p": {"electrons_per_atom": 4.7, "centre_eV": -4.43, "lower_mark_eV": -9.0, "upper_mark_eV": -2.1}, "N 2p": {"electrons_per_atom": 3.5, "centre_eV": -5.85, "lower_mark_eV": -10.5, "upper_mark_eV": -2.3}, "H 1s": {"electrons_per_atom": 0.6, "centre_eV": -7.8, "lower_mark_eV": -10.8, "upper_mark_eV": -5.7}, "Cl 3p": {"electrons_per_atom": 1.4, "centre_eV": -8.95, "lower_mark_eV": -9.4, "upper_mark_eV": -7.4}}, "shares_within_0.3_eV_of_the_valence_band_top_percent": {"C 2p": 89, "N 2p": 9, "the rest": 1}, "shares_within_0.3_eV_of_the_conduction_band_bottom_percent": {"Cu 3d": 58, "N 2p": 25, "C 2p": 2, "H 1s": 1, "the rest": 14}, "shares_of_the_highest_filled_state_percent": {"C 2p": 89, "N 2p": 10, "the rest": 1}, "shares_of_the_lowest_empty_state_percent": {"Cu 3d": 58, "N 2p": 25, "C 2p": 2, "H 1s": 1, "the rest": 14}, "other_spins_edge_below_the_valence_band_top_eV": 0.01, "other_spins_edge_above_the_conduction_band_bottom_eV": 2.02, "top_and_bottom_have_opposite_spins": true}, "structure": {"cell": {"a": 12.655, "b": 10.387, "c": 7.372, "beta": 117.67}, "sites": [["Cu", "2a", 0, 0, 0], ["C", "8j", 0.0528, 0.2509, 0.2591], ["C", "8j", 0.1114, 0.0691, 0.4207], ["C", "8j", 0.1468, 0.1634, 0.5671], ["O", "4i", 0.406, 0, 0.3165], ["O", "4i", 0.368, 0, -0.03], ["O", "8j", 0.2401, 0.1142, 0.0678], ["N", "8j", 0.0534, 0.1254, 0.229], ["N", "8j", 0.1091, 0.2764, 0.4608], ["H", "8j", 0.0131, 0.3247, 0.1447], ["H", "8j", 0.1143, 0.3641, 0.5262], ["H", "8j", 0.1919, 0.1608, 0.732], ["Cl", "4i", 0.3116, 0, 0.1017]], "relaxed_in": "r²SCAN+rVV10", "starting_structure": "a measured one from the Crystallography Open Database"}, "ground_state": {"method": "r²SCAN+rVV10", "program": "our DFT code", "energy_above_hull_meV_per_atom": 543, "magnetic_order": "ferromagnetic", "kind_of_order_is_decided_in_this_method": false}, "notes_on_the_results": {"notes": ["What a shell has below the lowest energy that is counted, as in the 2s bands of N, O and F, is left out, so its count can be short. That limit may run through a band here, so the marks and centres of C 2p, N 2p and H 1s may depend on it.", "The remaining notes are on the crystal's structure and ground state.", "The crystal's relaxation moved far from the starting structure.", "Its volume ends 7% smaller than in the measured structure from which it began. The calculation leaves out thermal and zero-point expansion.", "The magnetic order is undecided, since the lowest states are too close to rank with confidence. The spins lie 7.4 Å or more apart and hardly couple, so they would be paramagnetic at all but the lowest temperatures."]}, "run_times": {"this_property": ["Our DFT code, r²SCAN+rVV10 single point with density of states (43 atoms, 4×4×4 k-mesh, 576-point k-mesh for the density of states, spin-polarised): 2.4 min on 16 vCPUs (AMD EPYC)."]}}